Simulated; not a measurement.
{"formula": "AuIrS2", "space_group": "P6_3/mmc", "property": "lattice thermal conductivity", "of": {"temperature_K": 600}, "method": {"name": "the phonons' Boltzmann equation with three-phonon, four-phonon and isotope scattering, and wave-like tunnelling between branches, on forces from r²SCAN", "program": "The DFT code, phono3py 4.13 and FourPhonon 1.3, with our own scripts for the force constants", "known_error": "In our test of r²SCAN near 300 K on 44 crystals that are bonded in three dimensions, it lay typically 13% above single crystals' measured values and 50% above polycrystals', and one in ten was off by a factor of 2."}, "notes": ["The conductivity is a mean over directions, for the perfect lattice as it is at 0 K, whether or not that survives to this temperature.", "The force constants were fitted to the forces in 78 randomly displaced supercells, with Born charges found by perturbation theory with r²SCAN.", "The strongest bonds set the cubic forces' share, which says little of a loosely held atom.", "The carriers' medians are weighted by the heat that each mode carries, and that of the free path needn't be the product of the other two. These medians follow whichever modes still carry the heat, so more scattering can raise them.", "Branches are counted from the lowest at each wavevector.", "The phonons' mesh has 1,445 wavevectors, and a listed mode's share of the heat is that of all its equivalent wavevectors together. The modes nearest Γ also stand for the longer waves that the mesh misses, so their shares, and those of the lowest frequencies, depend on the mesh. The four-phonon rates are sampled at random, so the lifetime and share of a mode that is scattered mostly that way can be far off.", "The grains' walls are taken to scatter every phonon. The values by axis within one grain include tunnelling.", "The crystal is taken as perfectly ordered, and any mixing of its elements on one kind of site, as in a solid solution, would usually lower the conductivity, and greatly if their masses differ widely.", "Wavevectors q are in the reciprocal axes of the conventional cell.", "The values leave out spin–orbit coupling.", "The remaining notes are on the crystal's structure and ground state.", "The gap in r²SCAN is typically 20 to 30% too narrow, by our tests."], "caution": "Some of these results are doubtful; see the notes after them.", "structure": {"cell": {"a": 3.58, "c": 13.851}, "sites": [["Au", "2c", "1/3", "2/3", 0.25], ["Ir", "2a", 0, 0, 0], ["S", "4f", "1/3", "2/3", 0.0837]], "relaxed_in": "r²SCAN", "starting_structure": "a calculated one from the Alexandria database"}, "values": {"conductivity_W_per_m_K": 18, "conductivity_by_axis_W_per_m_K": {"a": 17, "b": 17, "c": 20}, "isotopically_pure_conductivity_W_per_m_K": 18, "conductivity_in_100_nm_grains_W_per_m_K": 9.6, "conductivity_by_axis_within_one_100_nm_grain_W_per_m_K": {"a": 9.3, "b": 9.3, "c": 10}, "frequency_below_which_heat_is_carried_in_100_nm_grains_cm-1": {"50%": 86, "90%": 156}, "percent_of_heat_by_the_lowest_three_branches_in_100_nm_grains": 23, "lattice_thermal_diffusivity_mm2_per_s": 8.5, "isochoric_heat_capacity_MJ_per_m3_K": 2.08, "heat_carriers": {"median_free_path_nm": 58, "median_speed_km_per_s": 2.5, "median_lifetime_ps": 27, "percent_of_heat_capacity_that_carries_half_the_heat": 2.9}, "frequency_below_which_heat_is_carried_cm-1": {"50%": 57, "90%": 138}, "percent_of_heat_by_frequency_cm-1": {"0 to 20": 10, "20 to 40": 26, "40 to 60": 16, "60 to 80": 10, "80 to 100": 10, "100 to 120": 9, "120 to 140": 8, "140 to 160": 4, "160 to 180": 2, "over 180": 3}, "percent_of_heat_by_branch": {"1": 15, "2": 13, "3": 10, "4": 10, "5": 14, "6": 6, "7 to 24": 32}, "modes_that_carry_the_most_heat": [{"branch": 1, "at": "q = (1/17, 0, 0)", "equivalent_wavevectors": 6, "frequency_cm-1": 10, "speed_km_per_s": 1.7, "lifetime_ps": 1100, "percent_of_heat": 3.8}, {"branch": 4, "at": "q = (1/17, 0, 1/5)", "equivalent_wavevectors": 12, "frequency_cm-1": 34, "speed_km_per_s": 4.6, "lifetime_ps": 86, "percent_of_heat": 3.6}, {"branch": 3, "at": "q = (1/17, 0, 0)", "equivalent_wavevectors": 6, "frequency_cm-1": 26, "speed_km_per_s": 3.7, "lifetime_ps": 180, "percent_of_heat": 3.1}, {"branch": 2, "at": "q = (1/17, 0, 1/5)", "equivalent_wavevectors": 12, "frequency_cm-1": 21, "speed_km_per_s": 2.6, "lifetime_ps": 130, "percent_of_heat": 1.7}, {"branch": 3, "at": "q = (0, 0, 1/5)", "equivalent_wavevectors": 2, "frequency_cm-1": 28, "speed_km_per_s": 5.7, "lifetime_ps": 140, "percent_of_heat": 1.4}, {"branch": 3, "at": "q = (1/17, 0, 2/5)", "equivalent_wavevectors": 12, "frequency_cm-1": 28, "speed_km_per_s": 2.9, "lifetime_ps": 110, "percent_of_heat": 1.4}, {"branch": 2, "at": "q = (1/17, 1/17, 1/5)", "equivalent_wavevectors": 12, "frequency_cm-1": 28, "speed_km_per_s": 2.9, "lifetime_ps": 100, "percent_of_heat": 1.3}, {"branch": 1, "at": "q = (1/17, 0, 1/5)", "equivalent_wavevectors": 12, "frequency_cm-1": 16, "speed_km_per_s": 2.1, "lifetime_ps": 150, "percent_of_heat": 1.3}], "heat_capacity_weighted_anharmonic_linewidth_percent_of_frequency": 0.92, "cubic_forces_at_classical_thermal_displacements_percent_of_harmonic": 18, "four_phonon_percent_of_heat_carrying_phonons_scattering": 19, "tunnelling_percent_of_conductivity": 0}, "ground_state": {"method": "r²SCAN", "program": "dft", "energy_above_hull_meV_per_atom": 0, "magnetic_order": "none"}, "notes_on_the_results": {"notes": ["The conductivity would be 29% higher without four-phonon scattering, and 1% lower in the relaxation-time approximation.", "Our own correction for the longest sound waves, which phono3py's mesh samples poorly, gives 8% of the conductivity.", "By the fitted force constants, the lowest optical mode at Γ is 30 cm⁻¹, moving the atoms mostly perpendicular to c, with 77% of its kinetic energy on Ir and 23% on S; and the lowest mode of the waves that double the cell, at A, is 19 cm⁻¹, moving the atoms mostly perpendicular to c, with 53% of its kinetic energy on Ir, 30% on Au and 17% on S. Under 40 cm⁻¹ the fit can be off by tens of cm⁻¹, and can hide a weak instability. A mode can be low because its atoms are heavy, so these shares needn't show which atom is held most loosely.", "A separate calculation of its harmonic spectrum, by frozen waves, found no imaginary mode at its own wavevectors."]}, "run_times": {"this_property": ["Drawing of randomly displaced supercells: 1 s on 4 vCPUs (AMD EPYC).", "r²SCAN single point, 66 runs: from 7 s (40 atoms, 10 k-points) to 17 s (40 atoms, 24 k-points) on 16 vCPUs, summing to 12 min.", "r²SCAN single point, 16 runs (24 atoms): from 17 s (18 k-points) to 24 s (20 k-points) on 4 vCPUs, summing to 5.4 min.", "r²SCAN DFPT permittivity and Born charges with their ground state (8 atoms, 128 k-points, 300-point k-mesh for the density and further k-points of its own for the field's response): 63 s on 4 vCPUs (Intel Xeon).", "phono3py and FourPhonon, phonon Boltzmann transport with three-phonon scattering and randomly sampled four-phonon processes, after a fit of force constants to given forces (8 atoms, 1,445 three-phonon q-points): 4.0 min on 16 vCPUs (AMD EPYC).", "Together these used 4.7 vCPU-hours."]}}